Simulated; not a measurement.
{"property": "formation energy and charge levels of a defect in a 2D semiconductor or insulator", "host": "monolayer MoSe₂ (2H)", "formula": "MoSe2", "defect": "the atoms of CO on a site of Se", "symbol": "CO_Se", "series": ["Groups on a site of Se, in monolayer MoSe₂, with what is put in changing", "Monolayers with CO on the site of an anion, with the host changing"], "method": "Plane-wave PAW DFT in our DFT code, on a free-standing monolayer that repeats only in its plane, with no symmetry and no vibrations. r²SCAN+rVV10 made 88 rough relaxations in a cell of 48 sites at one k-point, from different sites, remade bonds, random moves and net spins, and from the lowest neutral shapes among 120 relaxations in the learned potential PET-MAD and in another. r²SCAN+rVV10 relaxed the lowest few at each charge in the main cell of 108 sites at Γ, and HSE06, which has no dispersion here, relaxed the lowest few of those, and each charge's shape at the next. r²SCAN+rVV10 also tried HSE06's lowest. rev-vdW-DF2 relaxed only r²SCAN+rVV10's lowest, or failing that HSE06's. Each of these three functionals has its own lattice, which is held. Forces were brought under 0.025 eV/Å. The charges from −2 to +2 were tried. The screened hybrid is a single point on HSE06's structure. It is r²SCAN with a share of exact exchange that follows the sheet's calculated screening, from 6% at short range to 100% at long range. Spin–orbit coupling is only in the values that name it, which are single points with any moment along the normal. Each listed charge's lowest state in the main cell was tested by our DFT code's search for lower electronic states. A charged cell is corrected to a lone defect by our own form of the dielectric-slab correction (after Komsa and others, Phys. Rev. X 4, 031044), with r²SCAN+rVV10's static polarisabilities and the far atoms' potentials.", "lab_check_and_known_error": "This kind missed its lab check for levels, sites and ionisation energies, and passed it for the type of doping. The levels were measured by tunnelling in Mo and W dichalcogenides on substrates, while these sheets are free, and are themselves uncertain by 0.1 to 0.35 eV. With spin–orbit shifts added, HSE06's one-electron levels missed 21 measured depths by 0.30 eV on average (14% of the gap, against a mark of 10%), mostly by being shallower, and ordered 87% of clearly different pairs rightly. Its charge transition levels missed 12 by 0.29 eV (15%), the screened hybrid's by 0.27 (14%), and both ordered only 55% rightly. HSE06 had the measured type of doping in 24 of 26 cases, and the site, shape or spin in 10 of 14, some of them measured on thicker crystals, and two hosts' ionisation energies missed by 3% on average. Before doubtful measurements were set aside those were 25 of 29, 10 of 15 and, for three hosts, 6%. No formation energy was checked against a measurement. In r²SCAN+rVV10, and mostly in Mo and W dichalcogenides, a cell about twice as large moved formation energies and levels by 0.02 eV on average (under 1% of the mean energy or gap), though a shallow carrier's can move by 0.2. In that functional VASP repeated 49 formation energies to 0.02 eV on average (0.7% of their mean size), and 99 levels to under 0.01 eV (0.3% of the gap). In 59 cases from across this kind, a search with three times the starts found an HSE06 state that was over 0.1 eV lower (4% of a typical gap) at 10 of 195 charges, by up to 0.85 eV, though at none in a Mo or W dichalcogenide.", "definitions": "A defect counts as named while its guests stay near their sites and no other atom leaves its own by most of a bond. Other defects of the same atoms, such as swaps, weren't searched in full. Charge transition levels are thermodynamic, between the lowest shapes and spins found at each charge, and include the weakly screened energy of charging a sheet in vacuum. Of the band gaps, only the screened hybrid's and G₀W₀'s have that energy too, so a level just beyond another method's edge (a negative depth) can be inside a free sheet's gap. The screened hybrid's depths can be a few tenths of an eV too large, as its gap is mostly wider than G₀W₀'s and lacks spin–orbit coupling. A substrate or a dielectric would narrow the gap, and make donors and acceptors shallower. A carrier spreads over the cell if its mean weight on the outer half of the atoms is over 60% of that on all. A charge that is only such a carrier isn't counted, and a method that doesn't hold a charge has no value for its levels. A defect that is positive at mid-gap acts as a donor, and one that is negative as an acceptor, while a neutral one may still be a deep trap. There two charges are given where a level lies within 0.1 eV, and a neutral defect's spread carrier counts as given up. The screening length is 2π times the in-plane polarisability. One-electron levels are Kohn–Sham eigenvalues above that method's valence band, aligned by the far atoms with no charge correction. They're among the ten bands on either side of the last filled one, less those that spread over the cell. Without spin or spin–orbit coupling each holds two electrons. HSE06's solid reservoirs have r²SCAN+rVV10's cells, which are scaled to its own minimum unless they hold layers, chains or molecules. In a limit that is rich in one of the host's elements, the monolayer sets the other's, and no further compound is considered. A method in which the monolayer is unstable against its elements has no such limits. Heights count from the bent sheet, and nearest atoms are in Å from the defect's middle, with z along the normal. Moments are Hirshfeld's. A small v is a vacancy.", "notes": ["CO_Se(0) has another spin within 0.05 eV in HSE06, so its spin is undecided.", "In HSE06 the level to the charge +2 lies well inside the valence band, and isn't listed."], "host_values": {"lattice_constants_Å": {"HSE06": [3.281], "r²SCAN+rVV10": [3.304], "rev-vdW-DF2": [3.304]}, "bonds_in_HSE06_Å": {"Mo–Se": [2.51]}, "band_gap_eV": {"HSE06": 1.98, "screened hybrid": 2.44, "r²SCAN+rVV10": 1.57, "rev-vdW-DF2": 1.49, "r²SCAN+rVV10 with spin–orbit coupling": 1.46, "G₀W₀ from r²SCAN, on HSE06's structure": 2.18}, "valence_band_from_the_vacuum_eV": {"HSE06": -5.72, "screened hybrid": -5.99, "r²SCAN+rVV10": -5.58, "rev-vdW-DF2": -5.53, "r²SCAN+rVV10 with spin–orbit coupling": -5.48}, "static_screening_length_in_r²SCAN+rVV10_Å": 49.5, "carriers_trapped_by_the_perfect_sheet": {"about": "In the same cells and methods, the sheet with no defect was searched for a pair of holes or of electrons that traps itself, from joined atoms and broken bonds, and in HSE06 for a single carrier, from a few distortions. A positive depth means that they are lower trapped than in the band, and a negative one that the state is metastable. No barrier to trapping was calculated, and none of this was checked against a measurement.", "states": [{"carriers": "an electron", "structure_in_HSE06": "No bond is made or broken. The largest moment is 0.53 μB, on Mo.", "transition": "(0/-1)", "below_the_conduction_band_eV": {"HSE06": -0.29, "screened hybrid": -0.07}}]}, "formation_energy_eV_per_formula_unit": {"HSE06": -2.31, "r²SCAN+rVV10": -2.05, "rev-vdW-DF2": -1.85}}, "formation_energy_when_neutral_eV": {"from graphite, O₂ gas and solid Se (P3_121)": {"HSE06": 1.19, "r²SCAN+rVV10": 0.84, "rev-vdW-DF2": 0.74}, "on the two limits": "They are lower bounds, since a guest's own compounds with the host's elements may form first, which can raise them by several eV.", "Mo-rich, with C from graphite and O from O₂ gas": {"HSE06": 0.04, "r²SCAN+rVV10": -0.18, "rev-vdW-DF2": -0.19}, "Se-rich, with C from graphite and O from O₂ gas": {"HSE06": 1.19, "r²SCAN+rVV10": 0.84, "rev-vdW-DF2": 0.74}}, "charge_with_the_Fermi_level_at_mid_gap": {"HSE06": "0", "screened hybrid": "0", "r²SCAN+rVV10": "0", "rev-vdW-DF2": "0"}, "charges_stable_within_the_gap": {"HSE06": [0, -1], "screened hybrid": [1, 0, -1]}, "charge_transition_levels": [{"transition": "(+1/0)", "from_the_vacuum_eV": {"HSE06": -5.81, "screened hybrid": -5.83, "r²SCAN+rVV10": -5.78, "rev-vdW-DF2": -5.68, "r²SCAN+rVV10 with spin–orbit coupling": -5.76}, "above_the_valence_band_eV": {"HSE06": -0.08, "screened hybrid": 0.15, "r²SCAN+rVV10": -0.2, "rev-vdW-DF2": -0.15, "r²SCAN+rVV10 with spin–orbit coupling": -0.28}, "below_the_conduction_band_eV": {"HSE06": 2.06, "screened hybrid": 2.28, "r²SCAN+rVV10": 1.77, "rev-vdW-DF2": 1.64, "r²SCAN+rVV10 with spin–orbit coupling": 1.74}}, {"transition": "(0/-1)", "from_the_vacuum_eV": {"HSE06": -4.54, "screened hybrid": -4.55, "r²SCAN+rVV10": -4.57, "rev-vdW-DF2": -4.64, "r²SCAN+rVV10 with spin–orbit coupling": -4.57}, "above_the_valence_band_eV": {"HSE06": 1.18, "screened hybrid": 1.44, "r²SCAN+rVV10": 1.01, "rev-vdW-DF2": 0.89, "r²SCAN+rVV10 with spin–orbit coupling": 0.91}, "below_the_conduction_band_eV": {"HSE06": 0.79, "screened hybrid": 1.0, "r²SCAN+rVV10": 0.56, "rev-vdW-DF2": 0.6, "r²SCAN+rVV10 with spin–orbit coupling": 0.55}}, {"transition": "(-1/-2)", "from_the_vacuum_eV": {"HSE06": -3.39, "screened hybrid": -3.43, "r²SCAN+rVV10": -3.48, "rev-vdW-DF2": -3.58, "r²SCAN+rVV10 with spin–orbit coupling": -3.48}, "above_the_valence_band_eV": {"HSE06": 2.33, "screened hybrid": 2.56, "r²SCAN+rVV10": 2.1, "rev-vdW-DF2": 1.95, "r²SCAN+rVV10 with spin–orbit coupling": 2.0}, "below_the_conduction_band_eV": {"HSE06": -0.35, "screened hybrid": -0.12, "r²SCAN+rVV10": -0.53, "rev-vdW-DF2": -0.46, "r²SCAN+rVV10 with spin–orbit coupling": -0.54}, "notes_on_the_results": {"caution": ["In HSE06 and the screened hybrid the perfect sheet's own level for trapped electrons is deeper than this one or within 0.2 eV of it, so in this step the defect holds them little better, if at all."]}}], "agreement_of_the_methods": "HSE06, r²SCAN+rVV10 and rev-vdW-DF2 agree on the sign of the formation energy from the elements, and span 0.45 eV, or 38% of the largest. HSE06, screened hybrid, r²SCAN+rVV10 and rev-vdW-DF2 agree on its charge at mid-gap. From the vacuum, the 4 functionals' (+1/0) levels span 0.15 eV, or 8% of HSE06's gap. From the vacuum, the 4 functionals' (0/-1) levels span 0.10 eV, or 5% of HSE06's gap. From the vacuum, the 4 functionals' (-1/-2) levels span 0.19 eV, or 10% of HSE06's gap.", "states": [{"charge": 1, "method": "HSE06", "net_spin_μB": 1, "structure": "One C lies 0.48 Å inwards and 0.17 Å sideways from a site of Se, with 1 O at 1.20 Å and 3 Mo at 2.17 (×2) and 2.28 Å. One O lies 0.47 Å outwards and 0.56 Å sideways from a site of Se, with 1 C at 1.20 Å and 1 Mo at 2.40 Å.", "largest_moments_μB": ["Mo 0.27", "Mo 0.27", "O 0.20", "C 0.14", "Mo -0.06"], "Bader_charges_e": ["C +0.41", "O -1.11"], "one_electron_levels_in_the_gap_eV": {"HSE06": ["1.34: up, empty, 51% on Mo, 31% on Se, 11% on O, 8% on C", "0.57: down, empty, 47% on Mo, 23% on Se, 15% on C, 14% on O", "1.38: down, empty, 50% on Mo, 30% on Se, 12% on O, 8% on C"], "r²SCAN+rVV10 with spin–orbit coupling": ["0.10: empty", "0.82: empty", "0.86: empty"]}, "charge_correction_eV": 0.71, "nearest_atoms": ["C 0.31 -0.18 1.15", "O -0.31 0.18 2.11", "Mo 0.21 -1.97 -0.07", "Mo 1.81 0.81 -0.07", "Mo -1.42 0.82 0.08", "Se -1.47 2.79 1.66", "Se -3.14 -0.12 1.66", "Se 0.14 -0.08 -1.73", "Se 1.81 -2.91 1.62", "Se 3.42 -0.11 1.62", "Se 1.80 2.68 1.63", "Se -1.42 -2.90 1.63", "Mo 3.44 -1.98 -0.05"], "next_states_found": [{"higher_by_eV": {"HSE06": 0.02}, "net_spin_μB": 1, "structure": "One C lies 0.11 Å inwards and 0.43 Å sideways from a site of Se, with 1 O at 1.16 Å and 3 Mo at 2.05, 2.61 and 2.69 Å. One O lies 0.97 Å outwards from a site of Se, with 1 C at 1.16 Å."}]}, {"charge": 0, "method": "HSE06", "net_spin_μB": 2, "structure": "One C lies 0.36 Å inwards from a site of Se, with 1 O at 1.19 Å and 3 Mo at 2.27 Å. One O lies 0.82 Å outwards from a site of Se, with 1 C at 1.19 Å.", "largest_moments_μB": ["O 0.44", "Mo 0.43", "Mo 0.42", "Mo 0.42", "C 0.22"], "Bader_charges_e": ["C +0.42", "O -1.09"], "one_electron_levels_in_the_gap_eV": {"HSE06": ["1.22 (×2): down, empty, 49% on Mo, 21% on Se, 16% on O, 13% on C"], "r²SCAN+rVV10 with spin–orbit coupling": ["0.65 (×2): empty"]}, "nearest_atoms": ["C 0.00 0.00 1.24", "O 0.00 0.00 2.43", "Mo 1.60 0.92 -0.07", "Mo 0.00 -1.85 -0.07", "Mo -1.60 0.92 -0.08", "Se 0.00 0.00 -1.77", "Se 3.23 0.00 1.61", "Se 1.61 -2.80 1.61", "Se 1.62 2.79 1.61", "Se -1.61 -2.80 1.61", "Se -1.62 2.79 1.61", "Se -3.23 0.00 1.61"], "next_states_found": [{"higher_by_eV": {"HSE06": 0.04}, "net_spin_μB": 0, "structure": "One C lies 0.56 Å inwards and 0.20 Å sideways from a site of Se, with 1 O at 1.23 Å and 3 Mo at 2.12 (×2) and 2.27 Å. One O lies 0.40 Å outwards and 0.56 Å sideways from a site of Se, with 1 C at 1.23 Å and 1 Mo at 2.34 Å."}, {"higher_by_eV": {"HSE06": 0.08}, "net_spin_μB": 0, "structure": "One C lies 0.30 Å inwards and 0.23 Å sideways from a site of Se, with 1 O at 1.18 Å and 3 Mo at 2.11 and 2.42 (×2) Å. One O lies 0.85 Å outwards from a site of Se, with 1 C at 1.18 Å. Its moments are opposed (a broken-symmetry state), so this isn't a true gap between multiplets."}]}, {"charge": -1, "method": "HSE06", "net_spin_μB": 1, "structure": "One C lies 0.39 Å inwards and 0.14 Å sideways from a site of Se, with 1 O at 1.20 Å and 3 Mo at 2.20 (×2) and 2.37 Å. One O lies 0.80 Å outwards from a site of Se, with 1 C at 1.20 Å.", "largest_moments_μB": ["Mo 0.65", "O 0.21", "Mo -0.06", "Mo -0.06", "Mo 0.06", "C 0.06", "Mo 0.05"], "Bader_charges_e": ["C +0.36", "O -1.16"], "one_electron_levels_in_the_gap_eV": {"HSE06": ["0.27: up, filled, 57% on Mo, 26% on Se, 10% on O, 8% on C", "0.40: up, filled, 49% on Mo, 22% on Se, 17% on O, 13% on C", "0.53: down, filled, 47% on Mo, 21% on Se, 19% on O, 13% on C", "1.70: down, empty, 52% on Mo, 23% on Se, 15% on O, 10% on C"], "r²SCAN+rVV10 with spin–orbit coupling": ["0.30: filled", "0.45: filled", "0.57: filled", "1.11: empty"]}, "charge_correction_eV": 0.76, "nearest_atoms": ["C 0.07 -0.04 1.19", "O -0.07 0.04 2.38", "Mo 1.54 0.96 -0.11", "Mo -0.07 -1.81 -0.11", "Mo -1.65 0.95 -0.10", "Se -0.06 0.03 -1.81", "Se 3.16 0.04 1.59", "Se 1.54 -2.76 1.59", "Se 1.56 2.80 1.60", "Se -1.65 -2.75 1.60", "Se -1.65 2.81 1.59", "Se -3.26 0.02 1.59", "Mo 3.23 -1.86 -0.04"]}, {"charge": -2, "method": "HSE06", "net_spin_μB": 0, "structure": "One C lies 0.41 Å inwards from a site of Se, with 1 O at 1.22 Å and 3 Mo at 2.25 Å. One O lies 0.80 Å outwards from a site of Se, with 1 C at 1.22 Å.", "Bader_charges_e": ["C +0.32", "O -1.24"], "one_electron_levels_in_the_gap_eV": {"HSE06": ["0.96 (×2): filled, 49% on Mo, 20% on Se, 19% on O, 11% on C"], "r²SCAN+rVV10 with spin–orbit coupling": ["0.95 (×4): filled"]}, "charge_correction_eV": 3.01, "nearest_atoms": ["C 0.00 0.00 1.15", "O 0.00 0.00 2.37", "Mo 0.00 -1.83 -0.14", "Mo 1.59 0.92 -0.14", "Mo -1.59 0.92 -0.14", "Se 0.00 0.00 -1.85", "Se 1.59 -2.76 1.57", "Se 1.60 2.76 1.57", "Se -1.60 2.76 1.58", "Se 3.19 0.01 1.58", "Se -3.19 0.01 1.57", "Se -1.59 -2.76 1.58"]}], "lowest_neutral_shapes_of_the_search": [{"method": "r²SCAN+rVV10, roughly, in the small cell", "above_the_lowest_eV": 0.0, "net_spin_μB": 2, "structure": "One C lies 0.39 Å inwards from a site of Se, with 1 O at 1.20 Å and 3 Mo at 2.27 Å. One O lies 0.80 Å outwards from a site of Se, with 1 C at 1.20 Å."}, {"method": "r²SCAN+rVV10, roughly, in the small cell", "above_the_lowest_eV": 0.03, "net_spin_μB": 0, "structure": "One C lies 0.56 Å inwards and 0.20 Å sideways from a site of Se, with 1 O at 1.24 Å and 3 Mo at 2.13 (×2) and 2.27 Å. One O lies 0.41 Å outwards and 0.56 Å sideways from a site of Se, with 1 C at 1.24 Å and 1 Mo at 2.36 Å."}, {"method": "r²SCAN+rVV10, roughly, in the small cell", "above_the_lowest_eV": 0.13, "net_spin_μB": 0, "structure": "One C lies 0.33 Å inwards and 0.26 Å sideways from a site of Se, with 1 O at 1.19 Å and 3 Mo at 2.11 and 2.41 (×2) Å. One O lies 0.85 Å outwards and 0.10 Å sideways from a site of Se, with 1 C at 1.19 Å."}, {"method": "r²SCAN+rVV10, roughly, in the small cell", "above_the_lowest_eV": 1.31, "net_spin_μB": 0, "structure": "One C lies in the sheet's middle plane, in a hollow, with 3 Mo at 2.08 Å. One O lies 0.63 Å inwards and 0.09 Å sideways from a site of Se, with 3 Mo at 2.05 Å."}], "run_times": ["r²SCAN+rVV10 single point in our DFT code (48 atoms): 16 s on 4 vCPUs (AMD EPYC).", "r²SCAN+rVV10 rough relaxations of the search, up to eight in turn, in our DFT code, 19 runs (49 atoms): 48 to 3,663 s each on 4 vCPUs (AMD EPYC, Intel Xeon).", "relaxations with a learned potential, and not DFT (49 atoms): 10 s on one shared H100.", "relaxations with the learned potential PET-MAD, and not DFT (49 atoms): 253 s on 16 vCPUs (AMD EPYC).", "r²SCAN+rVV10 single point in our DFT code, 7 runs (108 to 109 atoms): 47 to 330 s each on 16 vCPUs (AMD EPYC, Intel Xeon).", "r²SCAN+rVV10 relaxation in our DFT code, 11 runs (109 atoms): 116 to 1,478 s each on 16 vCPUs (AMD EPYC, AMD EPYC 9755, Intel Xeon).", "HSE06 single point in our DFT code (108 atoms): 20 s on one H200.", "HSE06 relaxation in our DFT code, 6 runs (109 atoms): 16 to 61 s each on one H100.", "HSE06 relaxation in our DFT code, 5 runs (109 atoms): 20 to 68 s each on one H200.", "HSE06 search for a lower electronic state in our DFT code, 4 runs (109 atoms): 70 to 106 s each on one H100.", "r²SCAN+rVV10 search for a lower electronic state in our DFT code, 8 runs (109 atoms): 465 to 2,170 s each on 16 vCPUs (Intel Xeon).", "screened hybrid single point in our DFT code (108 atoms): 43 s on one H200.", "screened hybrid single point with a search for a lower electronic state in our DFT code, 3 runs (109 atoms): 61 to 153 s each on one H100.", "rev-vdW-DF2 single point in our DFT code (108 atoms): 37 s on 16 vCPUs (AMD EPYC).", "rev-vdW-DF2 relaxation with a search for a lower electronic state in our DFT code, 5 runs (109 atoms): 193 to 354 s each on 16 vCPUs (AMD EPYC, Intel Xeon).", "r²SCAN+rVV10 spin–orbit single point in our DFT code (108 atoms): 20 s on one H200.", "r²SCAN+rVV10 spin–orbit single point with a search for a lower electronic state in our DFT code, 3 runs (109 atoms): 31 to 58 s each on one H100.", "HSE06 search for a lower electronic state in our DFT code, 2 runs (109 atoms): 55 to 64 s each on one H200.", "HSE06 search for a lower electronic state in our DFT code (109 atoms): 5,466 s on 32 vCPUs (Intel Xeon).", "screened hybrid single point with a search for a lower electronic state in our DFT code, 2 runs (109 atoms): 136 to 149 s each on one H200.", "r²SCAN+rVV10 spin–orbit single point with a search for a lower electronic state in our DFT code, 2 runs (109 atoms): 50 to 52 s each on one H200."]}